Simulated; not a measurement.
{"fragment": "CH2C(CH2)NC(CH2)N", "formula": "C5H6N2", "face": "NiSi(010)", "about": "Part of a network of reactions for the thermal atomic layer deposition of NiSi on itself. The slab was cut from the crystal at rev-vdW-DF2's lattice (a = 5.156, b = 3.364, c = 5.600 Å), and is 6.7 Å thick, with its lowest 40% of atoms held and Ni and Si outermost. In rev-vdW-DF2 its surface energy is 16% above that of the lowest face that was tried, (111), at chemical potentials midway between those of the film's equilibria with its two neighbouring solids. In rev-vdW-DF2's tests of this slab with Cl, CO and an adatom, a finer k-mesh than the energies' moved an energy of adsorption by up to 0.01 eV (0.9%), a wider cell (where the site was the same) by 0.05 eV (3.9%), and more held layers by 0.03 eV (2.3%), where the percentages are of those energies' mean size. Large adsorbates in the wide cell also shift the top atoms sideways, by up to 0.5 Å, which those tests don't cover. ", "method": "Plane-wave PAW DFT. rev-vdW-DF2 made the structures and vibrations, from starts that learned potentials proposed, and r²SCAN+rVV10, optB88-vdW and RPBE are single points on those structures. optB88-vdW is close kin to rev-vdW-DF2, so their agreement shows little, and RPBE has no dispersion, so it binds large fragments too weakly. A star marks what is adsorbed. Each fragment is alone in its cell on a clean face, where a film that grows is crowded and rough. Energies are electronic, with no zero-point energy unless they say so. The slab is Ni40Si40, with its lowest 32 atoms held, in a cell of 1.16 nm² by 22.5 Å, with a dipole correction. Its k-mesh is 2×2 shifted for structures and 3×3 shifted for energies, which are extrapolated from a Gaussian smearing of 0.2 eV. Each energy had a search for lower electronic states. rev-vdW-DF2's also tested for a magnet, and the other methods have spin only where it found one. Free molecules and solids were relaxed in rev-vdW-DF2 too, in cells and meshes of their own, and each method has one cutoff for them and the slab. Atoms count as bonded within 1.22 times the sum of their covalent radii plus 0.1 Å, and hollows of different stacking aren't told apart. Wavenumbers are with the slab held still, so by the reduced mass the stretch of a bond to one of its atoms is too low, by up to about half where that atom is much the lighter.", "search": "The learned potential PET-MAD relaxed 112 starts, which were made by docking it at random sites. It then tried 96 changes to the lowest. Another learned potential relaxed 144 more starts. DFT relaxed 5 of the proposed structures.", "known_errors": ["Against 9 binding energies of H, O and small molecules on Ru, Rh and Ir, derived from measurements, the mean absolute error was 0.33 eV (29% of the mean size) in rev-vdW-DF2, 0.49 (43%) in r²SCAN+rVV10, 0.33 (29%) in optB88-vdW and 0.29 (25%) in RPBE. In rev-vdW-DF2, all of them were too strong. RPBE's error is mostly that of NH₃ and two alkanes, which it binds too weakly or not at all. In rev-vdW-DF2, 7 differences between them of over 0.2 eV (0.61 on average) were 25% off, and 100% had the right sign. So rev-vdW-DF2 missed our pass mark (0.2 eV and 25%, with differences under 50% off and 85% right in sign). Trends between faces are barely tested. No measured case had a halogen, a precursor or a large ligand, or was on Mo or a compound.", "A random 75 early fragments were searched again, about three times as hard and from another seed. In rev-vdW-DF2 that found a state over 0.1 eV lower (3% of a mean formation energy) in 6 of them, by at most 0.8 eV. The larger ones among them had had about 50 to 65 starts on PET-MAD, where later ones have 112."], "first_starts_that_became_something_else_on_PET-MAD": {"cyclo[C(NC(CH2)2)CH2N]*": 4, "cyclo[C(CH2)CH2NC(CH2)N]*": 4, "cyclo[C(CH2)CH2CH2C(N)N]*": 3, "CH2C(CH2)N* + CH2CN*": 1, "others": 2}, "formation_energy_eV": {"reaction": "5 CH4(g) + 2 NH3(g) → CH2C(CH2)NC(CH2)N* + 10 H2(g)", "rev-vdW-DF2": 4.8, "r²SCAN+rVV10": 5.36, "optB88-vdW": 4.63, "RPBE": 7.14, "range": "2.51 eV, 46% of their mean size (0.73 eV without RPBE)", "signs": "agree"}, "in_rev-vdW-DF2": {"bonded": "C to 1 Ni; C to 1 Si (×2); N to 1 Ni; N to 2 Si", "bonds_to_the_slab_Å": {"C1–Ni(s)": [2.07], "C5–Si(s)": [1.89], "N8–Ni(s)": [1.98], "C10–Si(s)": [2.0], "N13–Si(s)": [1.79, 1.82]}, "own_bonds_Å": {"C1–C4": 1.41, "C4–C5": 1.5, "C4–N8": 1.39, "N8–C9": 1.36, "C9–C10": 1.5, "C9–N13": 1.36}, "bader_charge_e": -2.73, "bader_charges_e": {"C1": -0.14, "C4": 0.36, "C5": -0.64, "N8": -1.12, "C9": 0.91, "C10": -0.54, "N13": -1.78}, "work_function_eV": {"clean": 5.01, "with_it": 4.36}, "d_band_centre_of_the_bonded_atoms_when_clean_eV": -1.77, "largest_move_of_a_slab_atom_Å": 1.45, "poses_and_their_eV_above_it_on_the_structures_mesh": [["C to 1 Ni; C to 1 Si (×2); N to 1 Ni; N to 2 Si", 0.0], ["C to 1 Ni (×2); C to 1 Si; N to 1 Si (×2)", 0.02], ["C to 1 Si (×2); C to 1 Ni (×2); N to 1 Si; N to 2 Si", 0.02], ["C to 1 Si; C to 1 Ni (×2); N to 1 Si; N to 2 Si", 0.07], ["C to 1 Ni (×2); C to 1 Si (×2); N to 1 Ni; N to 2 Si", 0.31]], "structure_Å": "C1 0.00 0.00 2.21; H2 0.01 -1.00 2.65; H3 -0.84 0.65 2.48; C4 1.25 0.62 1.99; C5 2.50 -0.20 2.03; H6 3.09 0.09 2.93; H7 2.28 -1.27 2.08; N8 1.30 2.00 1.88; C9 2.44 2.67 1.57; C10 2.48 4.15 1.79; H11 3.47 4.45 2.17; H12 1.70 4.43 2.52; N13 3.52 2.08 0.99; Ni(s) -0.18 -0.33 0.18; Si(s) 3.61 0.30 0.58; Ni(s) 0.23 2.28 0.25; Si(s) 2.08 5.22 0.15; Si(s) 4.58 2.98 -0.14"}, "notes_on_the_results": {"doubts": ["It moves an atom of the slab by 1.45 Å, so it doesn't simply lie on the face as that was cut."]}, "run_times": ["a search for a fragment's poses with the learned potential PET-MAD (93 atoms): 1,283 s on 16 vCPUs (Intel Xeon).", "relaxations with a learned potential, and not DFT (93 atoms): 35 s on one shared H100.", "rev-vdW-DF2 relaxation of a slab, 6 runs (80 to 93 atoms): 40 to 394 s each on 16 vCPUs (AMD EPYC, Intel Xeon).", "rev-vdW-DF2 single point on a slab, with a search for lower electronic states, 4 runs (80 to 93 atoms): 25 to 815 s each on 16 vCPUs (AMD EPYC, Intel Xeon).", "r²SCAN+rVV10 single point on a slab, with a search for lower electronic states, 2 runs (80 to 93 atoms): 243 to 381 s each on 16 vCPUs (Intel Xeon).", "optB88-vdW single point on a slab, with a search for lower electronic states, 2 runs (80 to 93 atoms): 48 to 181 s each on 16 vCPUs (Intel Xeon).", "RPBE single point on a slab, with a search for lower electronic states, 2 runs (80 to 93 atoms): 28 to 64 s each on 16 vCPUs (AMD EPYC, Intel Xeon).", "rev-vdW-DF2 force constants of an adsorbate by finite differences in the DFT code, 3 runs (93 atoms): 457 to 751 s each on 16 vCPUs (AMD EPYC, Intel Xeon)."]}